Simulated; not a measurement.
{"formula": "BaLa2F8", "space_group": "C2/m", "property": "Bader charges", "method": {"name": "r²SCAN, with Bader's analysis of the density", "program": "our DFT code", "known_error": "In our tests on over 100 crystals, our DFT code's and VASP's mean charges of an element differed by 0.01 e in the median, and by about 0.3 e at most, in perchlorates, where our DFT code's match a calculation with all the electrons."}, "notes": ["A Bader charge is not an oxidation state: in a salt it's usually smaller, and in an alloy it also counts how the atoms share the space.", "Our own script averages the atoms' charges, and gives any maximum of the density on a bond between two like atoms of a non-metal or metalloid to those atoms.", "The remaining notes are on the crystal's structure and ground state.", "The gap of a halide in r²SCAN is typically 25 to 35% too narrow, by our tests."], "values": {"mean_charges_e": {"Ba": 1.74, "La": 2.38, "F": -0.81}, "mean_basin_volumes_Å3": {"Ba": 22.6, "La": 17.3, "F": 13.4}}, "structure": {"cell": {"a": 14.483, "b": 4.06, "c": 6.105, "beta": 113.77}, "sites": [["Ba", "2a", 0, 0, 0], ["La", "4i", 0.327, 0, 0.3266], ["F", "4i", 0.1033, 0, 0.469], ["F", "4i", 0.1795, 0, 0.9505], ["F", "4i", 0.301, 0, 0.6916], ["F", "4i", 0.4722, 0, 0.2429]], "relaxed_in": "r²SCAN", "starting_structure": "a calculated one from the Alexandria database"}, "ground_state": {"method": "r²SCAN", "program": "our DFT code", "energy_above_hull_meV_per_atom": 24, "magnetic_order": "none"}, "run_times": {"this_property": ["Our DFT code, r²SCAN single point with Bader charges (11 atoms, 243 k-points): 17 s on 4 vCPUs (AMD EPYC)."]}}